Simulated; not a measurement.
{"formula": "CaCo(PO4)2", "space_group": "C2/m", "property": "band gap", "method": {"name": "HSE06, without phonons or spin–orbit coupling", "program": "dft", "known_error": "In our tests HSE06 and r²SCAN disagreed on which magnets are half-metals, as on Co₂MnSi and Co₂FeSi, and we have no test of one spin's gap against measurement."}, "notes": ["Those differ slightly, which adds to the error of any difference between the runs, and can by itself fail a check.", "HSE06 exaggerates a metal's splitting of the spins, and can make a half-metal of one that really has no such gap, or no moments.", "The calculation keeps the crystal's symmetry, so it could miss a gap that needs orbitals or charges to order, or atoms to pair.", "The remaining notes are on the crystal's structure and ground state.", "r²SCAN+U can choose the wrong magnetic order, or give one to a crystal that really has none."], "caution": "The crystal's structure or ground state is in some doubt; see the notes after the results.", "values": {"band_gap_eV": 0.0, "gap_of_one_spin_eV": 2.84, "sizes_of_the_largest_moments_within_atomic_spheres_μB": {"Co": 3.03, "O": 0.23}}, "structure": {"cell": {"a": 7.834, "b": 5.276, "c": 6.972, "beta": 93.13}, "sites": [["Ca", "2a", 0, 0, 0], ["Co", "2c", 0, 0, 0.5], ["P", "4i", 0.3648, 0, 0.725], ["O", "4i", 0.2329, 0, 0.5529], ["O", "4i", 0.2876, 0, 0.9216], ["O", "8j", 0.0272, 0.2572, 0.2854]], "relaxed_in": "r²SCAN+U (U = 2.3 eV on Co)", "starting_structure": "a calculated one from the Open Quantum Materials Database"}, "ground_state": {"method": "r²SCAN+U", "program": "dft", "energy_above_hull_meV_per_atom": 98, "band_gap_eV": 0.0, "magnetic_order": "ferromagnetic"}, "notes_on_the_results": {"notes": ["The bands touch, cross or nearly do, so any gap is under 0.05 eV.", "The band edges aren't followed once the gap has closed, so how far the bands overlap or have crossed is unknown.", "It is a half-metal in HSE06: the minority spin has a gap of 2.84 eV, with the Fermi level about 0.2 eV above the gap's lower edge.", "In r²SCAN+U it is a half-metal too.", "The remaining notes are on the crystal's structure and ground state.", "The ground state's Fermi level lies about 0.4 eV below a gap of about 0.9 eV, with 1 hole between them for every 12 atoms.", "The crystal comes out as a metal with its U, which suits insulators: a U favours moments, and an order of charges or orbitals that would open a gap can be missed."]}, "run_times": {"this_property": ["HSE06 single point with band energies, 2 runs (12 atoms, 108 k-points, spin-polarised): 71 s (bands at 15 k-points) and 78 s (bands at 14 k-points) on 16 vCPUs (AMD EPYC).", "PBEsol+U single point, 2 runs (12 atoms, 18 k-points, spin-polarised): 8 s each on 4 vCPUs (AMD EPYC).", "PBEsol+U search for the lowest filling of the orbitals (12 atoms, 18 k-points, spin-polarised, light settings): 28 s on 4 vCPUs (AMD EPYC).", "HSE06 single point with band energies (12 atoms, 108 k-points, bands at 15 k-points, spin-polarised): 7.8 min on 16 vCPUs (AMD EPYC).", "Together these used 2.8 vCPU-hours."]}}